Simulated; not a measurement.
{"formula": "Nb6SI9", "space_group": "P-1", "property": "electric field gradients and quadrupole couplings", "method": {"name": "r²SCAN+rVV10", "program": "dft", "known_error": "In our tests on 74 crystals, none a known magnet or with a U, 83 quadrupole couplings lay typically 10% from the measured ones, but small ones can be far off, and in four salts with nearly degenerate d orbitals Fe's Mössbauer splittings were mostly 1.6 to 3 times too large."}, "notes": ["The gradients are for atoms at rest. Vzz is the tensor's principal value of largest size. A coupling is the size of eQVzz/h, for the isotope's tabulated quadrupole moment Q (Stone, IAEA, INDC(NDS)-0833, 2021). A site's number counts its element's sites in the structure's order.", "Spin–orbit coupling is left out, which can move the gradients at and beside I. In our tests it moved some heavy elements' by next to nothing, and Bi's in Bi₂Se₃ by over half.", "The gradients are those of the magnetic state, whose order, uneven filling of the orbitals or slight distortion can give a site a gradient or an asymmetry that the structure's symmetry forbids. Where it makes a site's atoms differ, the largest is given. An NQR line leaves out the hyperfine field of that order, which would split it.", "The remaining notes are on the crystal's structure and ground state.", "Without a U, the gap in r²SCAN+rVV10 of a compound with moments on an open d shell can be several times too narrow.", "r²SCAN+rVV10 can choose the wrong magnetic order, or give one to a crystal that really has none."], "caution": "Some of these results are doubtful; see the notes after them.", "values": {"sites": {"Nb1": {"Vzz_1e21_V_per_m2": 2.22, "asymmetry": 0.61, "isotope": "93Nb", "quadrupole_coupling_size_MHz": 17.2, "highest_NQR_line_MHz": 2.77}, "Nb2": {"Vzz_1e21_V_per_m2": -7.54, "asymmetry": 0.94, "isotope": "93Nb", "quadrupole_coupling_size_MHz": 58.3, "highest_NQR_line_MHz": 8.99}, "Nb3": {"Vzz_1e21_V_per_m2": -7.76, "asymmetry": 0.88, "isotope": "93Nb", "quadrupole_coupling_size_MHz": 60.0, "highest_NQR_line_MHz": 9.36}, "Nb4": {"Vzz_1e21_V_per_m2": 2.74, "asymmetry": 0.54, "isotope": "93Nb", "quadrupole_coupling_size_MHz": 21.2, "highest_NQR_line_MHz": 3.46}, "Nb5": {"Vzz_1e21_V_per_m2": -7.17, "asymmetry": 0.86, "isotope": "93Nb", "quadrupole_coupling_size_MHz": 55.5, "highest_NQR_line_MHz": 8.67}, "Nb6": {"Vzz_1e21_V_per_m2": -7.28, "asymmetry": 0.77, "isotope": "93Nb", "quadrupole_coupling_size_MHz": 56.3, "highest_NQR_line_MHz": 8.92}, "S": {"Vzz_1e21_V_per_m2": 4.34, "asymmetry": 0.21, "isotope": "33S", "quadrupole_coupling_size_MHz": 7.28, "highest_NQR_line_MHz": 3.66}, "I1": {"Vzz_1e21_V_per_m2": -29.4, "asymmetry": 0.18, "Vzz_axis": "at 89° to its shortest bond (to Nb)", "isotope": "127I", "quadrupole_coupling_size_MHz": 488, "highest_NQR_line_MHz": 146}, "I2": {"Vzz_1e21_V_per_m2": 22.3, "asymmetry": 0.45, "Vzz_axis": "at 39° to its shortest bond (to Nb)", "isotope": "127I", "quadrupole_coupling_size_MHz": 371, "highest_NQR_line_MHz": 107}, "I3": {"Vzz_1e21_V_per_m2": 22.4, "asymmetry": 0.47, "Vzz_axis": "at 39° to its shortest bond (to Nb)", "isotope": "127I", "quadrupole_coupling_size_MHz": 372, "highest_NQR_line_MHz": 107}, "I4": {"Vzz_1e21_V_per_m2": 22.4, "asymmetry": 0.47, "Vzz_axis": "at 38° to its shortest bond (to Nb)", "isotope": "127I", "quadrupole_coupling_size_MHz": 372, "highest_NQR_line_MHz": 107}, "I5": {"Vzz_1e21_V_per_m2": -25.5, "asymmetry": 0.15, "Vzz_axis": "at 86° to its shortest bond (to Nb)", "isotope": "127I", "quadrupole_coupling_size_MHz": 424, "highest_NQR_line_MHz": 127}, "I6": {"Vzz_1e21_V_per_m2": 19.0, "asymmetry": 0.23, "Vzz_axis": "at 34° to its shortest bond (to Nb)", "isotope": "127I", "quadrupole_coupling_size_MHz": 316, "highest_NQR_line_MHz": 93.8}, "I7": {"Vzz_1e21_V_per_m2": 18.5, "asymmetry": 0.2, "Vzz_axis": "at 33° to its shortest bond (to Nb)", "isotope": "127I", "quadrupole_coupling_size_MHz": 308, "highest_NQR_line_MHz": 91.5}, "I8": {"Vzz_1e21_V_per_m2": 22.7, "asymmetry": 0.49, "Vzz_axis": "at 38° to its shortest bond (to Nb)", "isotope": "127I", "quadrupole_coupling_size_MHz": 377, "highest_NQR_line_MHz": 109}, "I9": {"Vzz_1e21_V_per_m2": -26.7, "asymmetry": 0.12, "Vzz_axis": "at 88° to its shortest bond (to Nb)", "isotope": "127I", "quadrupole_coupling_size_MHz": 445, "highest_NQR_line_MHz": 133}}}, "structure": {"cell": {"a": 10.022, "b": 10.517, "c": 11.688, "alpha": 105.46, "beta": 104.46, "gamma": 112.39}, "sites": [["Nb", "2i", 0.0207, 0.3508, 0.4092], ["Nb", "2i", 0.1036, 0.4738, 0.6757], ["Nb", "2i", 0.2365, 0.6563, 0.527], ["Nb", "2i", 0.3163, 0.9856, 0.9271], ["Nb", "2i", 0.3902, 0.759, 0.9616], ["Nb", "2i", 0.4759, 0.0561, 0.1865], ["S", "2i", 0.2585, 0.745, 0.7495], ["I", "2i", -0.0024, 0.921, 0.7714], ["I", "2i", 0.1026, 0.8396, 0.4604], ["I", "2i", 0.1505, 0.5084, 0.2573], ["I", "2i", 0.1673, 0.8076, 0.058], ["I", "2i", 0.2445, 0.4425, 0.906], ["I", "2i", 0.3318, 0.4413, 0.5771], ["I", "2i", 0.361, 0.2495, 0.1183], ["I", "2i", 0.4224, 0.1579, 0.777], ["I", "2i", 0.4502, 0.14, 0.4309]], "relaxed_in": "r²SCAN+rVV10", "starting_structure": "a calculated one from the Materials Project"}, "ground_state": {"method": "r²SCAN+rVV10", "program": "dft", "energy_above_hull_meV_per_atom": 0, "magnetic_order": "ferrimagnetic"}, "notes_on_the_results": {"notes": ["By Löwdin's projections, I1's p orbital along the axis of Vzz holds 1.92 electrons, and the two across it 1.72 each on average; I5's p orbital along the axis of Vzz holds 1.89 electrons, and the two across it 1.70 each on average; I9's p orbital along the axis of Vzz holds 1.88 electrons, and the two across it 1.70 each on average. These counts move charge from anions to cations, so they compare only between sites with like neighbours, and to about 0.03 electron. In our tests an imbalance of under 0.2 electron followed the gradient poorly.", "Where the asymmetry is near 1, Vzz's sign and axis say little.", "The remaining notes are on the crystal's structure and ground state.", "Its opposed Nb moments are equal, as in an antiferromagnet, and it counts as ferrimagnetic only because no symmetry relates their sites."]}, "run_times": {"this_property": ["r²SCAN+rVV10 single point with electric field gradients (32 atoms, 48 k-points, spin-polarised): 5.2 min on 16 vCPUs (AMD EPYC).", "r²SCAN+rVV10 single point (32 atoms, 48 k-points, spin-polarised): 6.0 min on 16 vCPUs (AMD EPYC).", "Together these used 3.0 vCPU-hours."]}}